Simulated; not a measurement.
{"formula": "CaZn7Al5", "space_group": "Imm2", "property": "electric field gradients and quadrupole couplings", "method": {"name": "r²SCAN", "program": "dft", "known_error": "In our tests on 74 crystals, 83 quadrupole couplings of various elements lay typically 10% from the measured ones, and within 25% four times in five, though small ones can be far off."}, "notes": ["The gradients are for atoms at rest. Vzz is the tensor's principal value of largest size. A coupling is the size of eQVzz/h, for the isotope's tabulated quadrupole moment Q (Stone, IAEA, INDC(NDS)-0833, 2021). A site's number counts its element's sites in the structure's order."], "caution": "Some of these results are doubtful; see the notes after them.", "structure": {"cell": {"a": 5.553, "b": 8.857, "c": 8.73}, "sites": [["Ca", "2a", 0, 0, 0], ["Zn", "2a", 0, 0, 0.3497], ["Zn", "2a", 0, 0, 0.6437], ["Zn", "2b", 0, 0.5, 0.2833], ["Zn", "4d", 0, 0.2764, 0.4994], ["Zn", "4d", 0, 0.3543, 0.9967], ["Al", "2b", 0, 0.5, 0.7232], ["Al", "8e", 0.2483, 0.255, 0.2478]], "relaxed_in": "r²SCAN", "starting_structure": "a calculated one from the Alexandria database"}, "values": {"sites": {"Ca": {"Vzz_1e21_V_per_m2": 1.15, "asymmetry": 0.65, "isotope": "43Ca", "quadrupole_coupling_size_MHz": 1.14, "highest_NQR_line_MHz": 0.233}, "Zn1": {"Vzz_1e21_V_per_m2": 3.99, "asymmetry": 0.39, "isotope": "67Zn", "quadrupole_coupling_size_MHz": 11.8, "highest_NQR_line_MHz": 3.43}, "Zn2": {"Vzz_1e21_V_per_m2": 4.53, "asymmetry": 0.26, "isotope": "67Zn", "quadrupole_coupling_size_MHz": 13.4, "highest_NQR_line_MHz": 3.95}, "Zn3": {"Vzz_1e21_V_per_m2": 2.0, "asymmetry": 0.97, "isotope": "67Zn", "quadrupole_coupling_size_MHz": 5.9, "highest_NQR_line_MHz": 1.57}, "Zn4": {"Vzz_1e21_V_per_m2": -1.95, "asymmetry": 0.26, "isotope": "67Zn", "quadrupole_coupling_size_MHz": 5.76, "highest_NQR_line_MHz": 1.71}, "Zn5": {"Vzz_1e21_V_per_m2": 4.64, "asymmetry": 0.32, "isotope": "67Zn", "quadrupole_coupling_size_MHz": 13.7, "highest_NQR_line_MHz": 4.03}, "Al1": {"Vzz_1e21_V_per_m2": -0.87, "asymmetry": 0.79, "Vzz_axis": "along b", "isotope": "27Al", "quadrupole_coupling_size_MHz": 3.08, "highest_NQR_line_MHz": 0.844}, "Al2": {"Vzz_1e21_V_per_m2": 0.62, "asymmetry": 0.98, "isotope": "27Al", "quadrupole_coupling_size_MHz": 2.21, "highest_NQR_line_MHz": 0.587}}}, "ground_state": {"method": "r²SCAN", "program": "dft", "energy_above_hull_meV_per_atom": 77, "magnetic_order": "none"}, "notes_on_the_results": {"notes": ["At Al1, a coarser mesh of k-points changes the gradient by 6%.", "By Löwdin's projections, Al1's p orbital along the axis of Vzz holds 0.79 electrons, and the two across it 0.97 each on average; Al2's p orbital along the axis of Vzz holds 0.87 electrons, and the two across it 1.04 each on average. These counts move charge from anions to cations, so they compare only between sites with like neighbours, and to about 0.03 electron. In our tests an imbalance of under 0.2 electron followed the gradient poorly.", "At Ca, Zn1, Zn2, Zn3, Zn4 and Zn5, a coarser mesh of k-points may change the gradient by up to a quarter, or by 0.04 × 10²¹ V/m² where it is small.", "Where the asymmetry is near 1, Vzz's sign and axis say little."]}, "run_times": {"this_property": ["r²SCAN single point with electric field gradients, 2 runs (13 atoms): 13 s (384 k-points) and 21 s (864 k-points) on 16 vCPUs (AMD EPYC).", "r²SCAN single point (13 atoms, 384 k-points): 16 s on 16 vCPUs (AMD EPYC).", "Together these used 13 vCPU-minutes."]}}